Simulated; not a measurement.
{"what": "The least recoil energy that knocks Si(NH₂) off a surface, as in sputtering and in the ion step of plasma atomic layer etching", "surface": "β-Si₃N₄(0001) with 6.0 NH₂ and 6.0 NH per nm²", "kick": "It's given to the group Si(NH₂), led by its Si, along the outward normal. All its atoms get the same velocity, whereas a real collision usually hits one. Of a recoil of the Si alone, only 64% would be the motion of the group as a whole, so its threshold could be quite different.", "series": "Other records change the material, its ending, the modifier, its coverage, the kicked atoms or the angle.", "method": "Born–Oppenheimer molecular dynamics in plane-wave PAW DFT, with r²SCAN in VASP, a cutoff of 400 eV and no dipole correction. It has Γ alone, Gaussian smearing of 0.08 eV, whose free energy it follows, and the PAW files H, N and Si.", "search": "The kicked atoms are given one common velocity, and the rest start still, at 0 K. Velocity Verlet moves them on VASP's forces, with no thermostat and a time step that keeps each move under about 0.1 Å. As bonds stretch, the electrons are solved again from spin-polarised starts, and a lower state is taken. A trial near the threshold then goes back to about where that state became the lower. The energy that it still gains is added to the outward motion of the kicked atoms and their ligands. A trial ends once the leading atom has turned back, or has come clear, with whatever it carries, by 2.5 Å more than the covalent radii's sum and at least 4 Å, or by 0.8 Å less once it's over the whole slab and pulled by under 0.2 eV/Å. One that does neither in 1.6 ps or 700 steps, or that nears the slab's next image, counts as not leaving. One that is clear counts as leaving if it has energy to spare. That is its kinetic energy along the normal, less the binding that remains and the numerical drift of the total energy, of which a hot molecule, or one with atoms that weren't kicked, is charged only its rise's share. The binding comes from the slab and the fragment calculated apart, each neutral and as it stands. Kicks are tried until one that takes it off and one that doesn't lie within 6%. That assumes that a stronger kick never does less, which can fail where the atom runs into others or can take them with it. Where that seemed likely, a weaker kick was tried too.", "limits": "This is one site and one direction, and counts only the first flight. What leaves is taken to be neutral, and the electrons stay in their lowest state that was found. Their total spin is free to change, which a real flight may be too quick for, and would then cost more. There are no vibrations, which would spread the threshold, and no spin–orbit coupling, which would lower it for a heavy open-shell atom. It isn't the ion energy at which sputtering begins, since an ion passes on only part of its energy, and that has to be turned outwards.", "check_against_measurements": "Three thresholds in r²SCAN were checked against electron-beam damage. A threshold's largest part is the energy to free an atom, which was checked by 24 elements' cohesive energies, without zero-point or spin–orbit terms. In r²SCAN those are a mean of 0.36 eV (6%) off, and the differences between elements 0.51 eV (25%), of which 94% have the right sign. The three thresholds meet the marks that were set beforehand, and those differences miss theirs, of 20%. Neither check has a surface of this sort, so it's unchecked.", "slab": "H₄₅N₆₉Si₄₅, over 150 Å². The slab was cut from the bulk crystal, with five atomic planes. Its lowest layers are held at the bulk's places, and their cut bonds are capped with H. Its top was annealed with the learned potential PET-MAD-S 1.6, and r²SCAN+rVV10 then chose among several forms. The crystal's own narrow channels run straight through the slab, to its held back. Its lattice is r²SCAN+rVV10's, from our DFT code. Its free atoms were relaxed in r²SCAN in VASP, to a largest force of 0.04 eV/Å.", "threshold_in_r²SCAN": {"eV": 21.5, "between_eV": [21.44, 22.62], "found": "where the spare energy vanishes, by interpolation", "the_Si_leaves_just_above_it_as": "Si(NH₂)", "ratio_to_the_frozen_removal_energy": 1.69, "note": "After a kick of 21.44 eV, Si(NH₂) comes clear, but too slowly along the normal to get away. It then still has 1.8 eV of sideways motion, and wasn't followed further, so it might bounce off, and a kick under this threshold remove it in the end."}, "the_kicked_atoms": {"about": "In r²SCAN, before the kick. Bonds are judged by distance, up to 1.25 times the covalent radii's sum, but none is counted between a compound's cations, and only one for an H on a non-metal. Bader's charges scatter by about 0.1 e between like atoms.", "kicked_mass_Da": 44.1, "depth_of_the_Si_under_the_highest_atom_Å": 2.27, "bonds_to_the_rest_Å": {"Si–N": [1.71, 1.73, 1.73]}, "bonds_within_the_group_Å": {"Si–N": [1.73], "N–H": [1.01, 1.01]}, "Bader_charges_e": {"the_kicked_Si": 3.08, "the_whole_group": 2.31, "mean_of_the_atoms_that_hold_it": {"N": -2.21}}, "the_slab's_gap_on_these_k_points_eV": 4.03}, "frozen_removal_energy": {"about": "The energy to take the kicked atoms far away with every atom frozen, theirs and the slab's, as single points on the r²SCAN structure. The slab and the free atoms are each neutral, and each the lowest that a few starting spins led to. The other methods start from r²SCAN's electronic states, and only rVV10 has long-range dispersion. Nothing relaxes, so it's more than a desorption energy.", "eV": {"r²SCAN": 12.71, "r²SCAN+rVV10": 13.03, "PBEsol": 12.95, "RPBE": 11.32, "HSE06": 12.89}, "the_methods": "agree that it costs energy", "spread_eV": 1.71, "spread_%_of_r²SCAN's": 13.5, "moments_in_r²SCAN_μB": {"free Si(NH₂)": 1, "the slab that is left": 3.0}}, "trials_in_r²SCAN": [{"kick_eV": 18.1, "outcome": "the Si turned back", "after_fs": 128, "steps_calculated": 107, "highest_rise_of_the_group's_centre_Å": 2.46, "gained_by_changes_of_spin_state_eV": 0.01, "drift_of_the_total_energy_%_of_the_kick": 2.1}, {"kick_eV": 21.44, "outcome": "Si(NH₂) comes clear, but would fall back", "after_fs": 245, "steps_calculated": 206, "highest_rise_of_the_group's_centre_Å": 5.5, "kinetic_energy_along_the_normal_eV": 0.18, "binding_that_remains_eV": 0.15, "spare_eV": -0.1, "gained_by_changes_of_spin_state_eV": 0.06, "drift_of_the_total_energy_%_of_the_kick": 2.2}, {"kick_eV": 22.62, "outcome": "Si(NH₂) leaves", "after_fs": 104, "steps_calculated": 98, "highest_rise_of_the_group's_centre_Å": 5.17, "kinetic_energy_along_the_normal_eV": 2.76, "binding_that_remains_eV": 0.03, "spare_eV": 2.58, "gained_by_changes_of_spin_state_eV": 0.05, "drift_of_the_total_energy_%_of_the_kick": 1.2}], "the_slowest_flight_that_left": {"about": "In r²SCAN, after the kick of 22.62 eV. The rise, the kinetic energy and the pull are along the normal, for the centre of mass of the kicked atoms with any ligands that hung on them, less any that have broken away. Their moment is that within the PAW spheres, which hold only part of it.", "columns": ["fs", "rise_Å", "kinetic_energy_eV", "the_cell's_potential_energy_eV", "pull_back_eV_per_Å", "moment_μB"], "rows": [[5.4, 0.53, 20.27, 2.3, 7.45, 0.0], [10.84, 1.01, 16.06, 5.91, 9.39, 0.0], [17.65, 1.54, 11.25, 9.71, 8.65, 0.0], [25.56, 2.04, 7.88, 12.24, 4.81, 0.32], [35.01, 2.55, 5.75, 14.28, 3.54, 0.14], [45.03, 3.02, 4.41, 14.96, 2.35, 0.01], [56.99, 3.51, 3.39, 15.14, 1.64, 0.01], [70.96, 4.03, 2.92, 15.91, 0.46, 0.16], [85.3, 4.53, 2.79, 16.03, 0.08, 0.26], [98.78, 5.0, 2.77, 14.63, 0.02, 0.3]], "hardest_pull_eV_per_Å": 9.43, "at_a_rise_of_Å": 1.16, "as_Si(NH₂)_comes_clear": {"angle_from_the_normal_deg": 33, "kinetic_energy_of_its_sideways_motion_eV": 1.16, "kinetic_energy_of_its_rotation_and_vibration_eV": 0.83, "kinetic_energy_of_the_slab_eV": 3.57, "largest_move_of_an_atom_of_the_slab_Å": 1.71}}, "tests_of_the_method": {"The frozen removal energy in r²SCAN on a shifted 2×2 mesh": {"eV": 12.71, "difference_eV": 0.0, "difference_%": 0.0}}, "structure": {"about": "In Å, with atoms counted from 0.", "cell": [[13.158, 0.0, 0.0], [-6.579, 11.395, 0.0], [0.0, 0.0, 23.3]], "symbols": ["Si", "Si", "Si", "Si", "Si", "Si", "Si", "Si", "Si", "N", "N", "N", "N", "N", "N", "N", "N", "N", "N", "N", "N", "Si", "Si", "Si", "Si", "Si", "Si", "Si", "Si", "Si", "N", "N", "N", "N", "N", "N", "N", "N", "N", "N", "N", "N", "Si", "Si", "Si", "Si", "Si", "Si", "Si", "Si", "Si", "N", "N", "N", "N", "N", "N", "N", "N", "N", "N", "N", "N", "Si", "Si", "Si", "Si", "Si", "Si", "Si", "Si", "Si", "N", "N", "N", "N", "N", "N", "N", "N", "N", "N", "N", "N", "Si", "Si", "Si", "Si", "Si", "Si", "Si", "Si", "Si", "N", "N", "N", "N", "N", "N", "N", "N", "N", "N", "N", "N", "H", "H", "H", "H", "H", "H", "H", "H", "H", "H", "H", "H", "H", "H", "H", "H", "H", "H", "H", "H", "H", "H", "H", "H", "H", "H", "H", "N", "N", "N", "H", "H", "H", "H", "H", "H", "N", "N", "N", "H", "H", "H", "H", "H", "H", "N", "N", "N", "H", "H", "H", "H", "H", "H"], "positions": [[1.52, 2.207, 3.197], [1.52, 9.804, 3.197], [8.099, 6.006, 3.197], [3.908, 4.011, 3.197], [10.487, 0.212, 3.197], [-2.672, 7.809, 3.197], [1.152, 5.177, 3.197], [7.731, 1.378, 3.197], [7.731, 8.975, 3.197], [2.193, 3.798, 3.197], [8.772, 0.0, 3.197], [-4.386, 7.597, 3.197], [-0.203, 9.989, 3.197], [6.376, 6.19, 3.197], [-0.203, 2.392, 3.197], [4.609, 2.426, 3.197], [4.609, 10.023, 3.197], [-1.97, 6.225, 3.197], [-4.406, 10.375, 3.197], [2.173, 6.577, 3.197], [8.752, 2.779, 3.197], [5.059, 1.591, 4.649], [5.059, 9.188, 4.649], [-1.52, 5.39, 4.649], [-3.908, 11.183, 4.649], [2.672, 7.384, 4.649], [9.251, 3.586, 4.649], [-1.152, 10.017, 4.649], [5.427, 6.218, 4.649], [-1.152, 2.42, 4.649], [4.386, 0.0, 4.649], [4.386, 7.597, 4.649], [-2.193, 3.798, 4.649], [0.203, 5.205, 4.649], [6.782, 1.406, 4.649], [6.782, 9.003, 4.649], [1.97, 1.372, 4.649], [1.97, 8.969, 4.649], [8.549, 5.171, 4.649], [4.406, 4.818, 4.649], [10.985, 1.02, 4.649], [-2.173, 8.617, 4.649], [1.506, 2.208, 6.103], [1.506, 9.805, 6.103], [8.085, 6.007, 6.103], [3.914, 3.998, 6.103], [10.493, 0.2, 6.103], [-2.665, 7.797, 6.103], [1.159, 5.189, 6.103], [7.739, 1.391, 6.103], [7.738, 8.988, 6.103], [2.193, 3.798, 6.131], [8.772, 0.0, 6.131], [-4.386, 7.597, 6.131], [-0.22, 9.988, 6.094], [6.359, 6.189, 6.094], [-0.22, 2.391, 6.094], [4.618, 2.413, 6.094], [4.618, 10.01, 6.094], [-1.961, 6.211, 6.094], [-4.399, 10.39, 6.094], [2.18, 6.592, 6.094], [8.759, 2.793, 6.094], [5.076, 1.587, 7.557], [5.075, 9.183, 7.557], [-1.504, 5.385, 7.557], [-3.912, 11.199, 7.557], [2.667, 7.4, 7.557], [9.246, 3.602, 7.557], [-1.163, 10.005, 7.557], [5.415, 6.206, 7.557], [-1.164, 2.408, 7.557], [4.386, 0.0, 7.648], [4.386, 7.597, 7.648], [-2.193, 3.799, 7.648], [0.216, 5.219, 7.556], [6.795, 1.42, 7.556], [6.795, 9.017, 7.556], [1.952, 1.376, 7.556], [1.952, 8.973, 7.556], [8.531, 5.175, 7.556], [4.412, 4.8, 7.556], [10.991, 1.002, 7.556], [-2.167, 8.599, 7.556], [1.537, 2.21, 9.019], [1.537, 9.806, 9.02], [8.116, 6.008, 9.02], [3.897, 4.025, 9.02], [10.476, 0.227, 9.019], [-2.682, 7.824, 9.02], [1.144, 5.161, 9.02], [7.724, 1.363, 9.02], [7.724, 8.959, 9.02], [2.193, 3.798, 9.183], [8.772, 0.0, 9.183], [-4.386, 7.597, 9.183], [-0.157, 10.015, 8.937], [6.422, 6.217, 8.937], [-0.157, 2.419, 8.937], [4.563, 2.453, 8.937], [4.563, 10.05, 8.937], [-2.016, 6.252, 8.937], [-4.406, 10.322, 8.937], [2.173, 6.524, 8.937], [8.752, 2.726, 8.937], [4.546, 1.866, 2.36], [4.546, 9.463, 2.36], [-2.033, 5.664, 2.36], [-3.89, 10.602, 2.359], [2.69, 6.803, 2.359], [9.268, 3.005, 2.359], [-0.657, 10.323, 2.36], [5.922, 6.525, 2.36], [-0.657, 2.727, 2.36], [1.971, 1.461, 2.0], [1.971, 9.058, 2.0], [8.55, 5.26, 2.0], [4.328, 4.775, 2.0], [10.907, 0.976, 2.0], [-2.251, 8.573, 2.0], [0.28, 5.159, 2.0], [6.859, 1.361, 2.0], [6.859, 8.958, 2.0], [4.143, 1.818, 9.621], [4.144, 9.415, 9.621], [-2.435, 5.617, 9.621], [-3.647, 10.276, 9.621], [2.932, 6.479, 9.622], [9.511, 2.68, 9.622], [-0.497, 10.695, 9.622], [6.082, 6.897, 9.621], [-0.497, 3.1, 9.621], [2.097, 1.377, 10.426], [2.098, 8.975, 10.426], [8.677, 5.177, 10.426], [2.03, 1.912, 11.285], [2.033, 9.511, 11.284], [8.616, 5.714, 11.284], [1.785, 0.422, 10.558], [1.785, 8.02, 10.561], [8.363, 4.223, 10.563], [4.338, 4.926, 10.426], [10.917, 1.128, 10.426], [-2.243, 8.725, 10.426], [-2.677, 8.403, 11.284], [3.908, 4.6, 11.285], [10.489, 0.801, 11.285], [5.321, 5.133, 10.559], [11.9, 1.337, 10.557], [-1.26, 8.931, 10.562], [0.144, 5.091, 10.426], [6.723, 1.293, 10.426], [6.723, 8.889, 10.426], [0.641, 4.88, 11.285], [7.221, 1.083, 11.285], [7.219, 8.676, 11.284], [-0.526, 5.839, 10.561], [6.052, 2.04, 10.559], [6.053, 9.637, 10.561]], "held_atoms": [0, 1, 2, 3, 4, 5, 6, 7, 8, 9, 10, 11, 12, 13, 14, 15, 16, 17, 18, 19, 20, 21, 22, 23, 24, 25, 26, 27, 28, 29, 30, 31, 32, 33, 34, 35, 36, 37, 38, 39, 40, 41, 105, 106, 107, 108, 109, 110, 111, 112, 113, 114, 115, 116, 117, 118, 119, 120, 121, 122], "kicked_atoms": [84, 132, 135, 138], "direction_of_the_kick": [0, 0, 1], "moves_of_over_0.2_Å_by_the_end_of_the_trial_at_22.62_eV": {"N 81": [0.05, -0.12, 0.16], "Si 84": [-0.42, 1.14, 5.12], "Si 87": [0.1, -0.04, 0.26], "Si 90": [-0.01, 0.17, 0.26], "N 93": [0.09, 0.2, 0.62], "N 98": [-0.2, -0.2, -0.06], "N 99": [-0.35, -0.15, 0.07], "H 123": [-0.54, -0.12, -0.06], "H 124": [0.12, -0.1, 0.13], "H 127": [0.0, 0.22, 0.2], "H 131": [1.15, -1.05, -0.69], "N 132": [-0.79, 2.62, 5.28], "H 135": [0.13, 1.87, 4.93], "H 138": [-0.88, 4.42, 5.53], "H 139": [-0.2, -0.06, 0.05], "N 141": [0.53, -0.32, 0.21], "N 142": [-0.15, -0.39, 0.33], "H 145": [0.7, -0.15, 0.32], "H 146": [-0.54, 0.25, -0.03], "H 147": [0.35, 0.08, -0.08], "H 148": [-0.32, -0.07, 0.51], "N 150": [-0.07, 0.39, 0.21], "H 153": [-0.3, 0.09, 0.19], "H 156": [-0.17, 0.28, 0.17]}}, "run_times": ["r²SCAN relaxation in VASP (159 atoms): 270 s on 32 vCPUs (AMD EPYC).", "single point in VASP (r²SCAN), 6 runs (155 to 159 atoms): 69 to 1,149 s each on 32 vCPUs (AMD EPYC, Intel Xeon).", "single points of a free atom or molecule in VASP, in several spin states (r²SCAN), 3 runs (4 atoms): 41 to 47 s each on 16 vCPUs (AMD EPYC).", "a leg of a r²SCAN trajectory in VASP, 12 runs (159 atoms): 1,540 to 4,936 s each on 32 vCPUs (AMD EPYC, Intel Xeon).", "single points in VASP (r²SCAN, r²SCAN+rVV10, PBEsol, RPBE), 2 runs (155 to 159 atoms): 149 to 336 s each on 32 vCPUs (AMD EPYC).", "single points of a free atom or molecule in VASP, in several spin states (r²SCAN, r²SCAN+rVV10, PBEsol, RPBE) (4 atoms): 71 s on 16 vCPUs (AMD EPYC).", "r²SCAN single point in VASP, with Bader's charges by critic2 (159 atoms): 172 s on 32 vCPUs (Intel Xeon).", "single points in VASP (r²SCAN, HSE06), 2 runs (155 to 159 atoms): 1,325 to 1,688 s each on 32 vCPUs (AMD EPYC).", "single points of a free atom or molecule in VASP, in several spin states (r²SCAN, HSE06) (4 atoms): 81 s on 16 vCPUs (AMD EPYC)."]}